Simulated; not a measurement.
{"formula": "Ti6Sn2O", "space_group": "I4/mmm", "property": "relaxed structure and formation energy", "method": {"name": "r²SCAN", "program": "dft", "known_error": "On alloys and other crystals with few anions or none in our tests, it missed measured formation enthalpies by 0.05 eV per atom and volumes by 1.5% on average. Its competing phases and elements may have used any of our builds. Put on one zero, their energies agreed within 0.13 meV per atom in nine of ten, but about one magnetic run in fifty ended in another state."}, "notes": ["A learned potential took the relaxation's first steps, and DFT finished it. No distortion of lower symmetry was looked for, except any that an order of spins or orbitals brings, so the crystal may be unstable against one.", "The values with spin–orbit coupling rest on a further run, with no atom moved and the spins started along c. All the others leave it out.", "The hull is built from a list of measured and predicted phases of these elements, in the same method. Most of those were relaxed by a learned potential and then loosely by DFT, which in a few left the potential's cell as it was.", "In our tests the cohesive energies of 22 transition metals missed by 0.4 eV per atom on average, and a compound carries its elements' errors in proportion.", "The states at the Fermi level are averaged over about 0.1 eV.", "A label such as Ti1 counts that element's sites, in the structure's order.", "The formation energy is relative to ω-Ti (lower in r²SCAN than its usual form), grey Sn and O₂ molecules.", "r²SCAN can give a metal moments that are too large, or that the real one lacks, and can choose the wrong order."], "caution": "Some of these results are doubtful; see the notes after them.", "structure": {"cell": {"a": 5.788, "c": 8.705}, "sites": [["Ti", "4e", 0, 0, 0.2465], ["Ti", "8h", 0.2619, 0.2619, 0], ["Sn", "4d", 0, 0.5, 0.25], ["O", "2a", 0, 0, 0]], "relaxed_in": "r²SCAN", "before_relaxation": {"source": "a calculated one from the Alexandria database", "space_group": "Fm-3m", "cell": {"a": 8.362}, "sites": [["Ti", "24e", 0.2571, 0, 0], ["Sn", "8c", 0.25, 0.25, 0.25], ["O", "4a", 0, 0, 0]]}}, "values": {"formation_energy_eV_per_atom": -0.879, "energy_above_hull_meV_per_atom": 63, "cohesive_energy_eV_per_atom": 5.04, "band_gap_eV": 0.0, "states_at_fermi_level_per_eV_per_atom": 0.7, "unenhanced_sommerfeld_coefficient_mJ_per_K2_per_mol_of_atoms": 1.66, "density_g_per_cm3": 6.16, "volume_Å3_per_atom": 16.2, "magnetic_order": "antiferromagnetic", "kind_of_order_is_decided_in_this_method": true, "net_moment_μB_per_formula_unit": 0.0, "formation_energy_with_spin_orbit_eV_per_atom": -0.88, "band_gap_with_spin_orbit_eV": 0.0, "states_at_fermi_level_with_spin_orbit_per_eV_per_atom": 0.7, "dimensions_of_bonding": 3, "is_polar": false, "nearest_neighbours_Å": {"Ti–O": 2.14, "Ti–Sn": 2.89}, "neighbours": {"Ti1": "1 O at 2.15 Å, 4 Sn at 2.89 Å and 8 Ti (4 at 2.94 and 4 at 3.03 Å)", "Ti2": "1 O at 2.14 Å, 8 Ti (2 at 2.76, 2 at 2.94 and 4 at 3.03 Å) and 4 Sn at 2.99 Å", "Sn": "12 Ti (4 at 2.89 and 8 at 2.99 Å) [cuboctahedron]", "O": "6 Ti (4 at 2.14 and 2 at 2.15 Å) [OTi₆ octahedron]"}, "lowest_mixture_of_other_formulas": [{"formula": "Ti2Sn", "space_group": "P6_3/mmc", "share_of_atoms": 0.667, "formation_energy_eV_per_atom": -0.382, "structure_is_from": "the Materials Project"}, {"formula": "Ti2O", "space_group": "Pnnm", "share_of_atoms": 0.333, "formation_energy_eV_per_atom": -1.986, "structure_is_by_analogy": true}], "energy_above_that_mixture_meV_per_atom": 38}, "notes_on_the_results": {"notes": ["In a separate calculation of its elastic constants at 0 K, a strain lowered the structure's energy, so it came out mechanically unstable. These values are for it undistorted.", "The crystal's relaxation began in space group Fm-3m with 9 atoms in the primitive cell, and didn't keep that symmetry.", "The crystal lies 63 meV per atom above another structure of this formula, one built by analogy with a form of Ti₆Pb₂O, in space group P-3m1. That structure has a formation energy of −0.942 eV per atom and 16.0 Å³ per atom, and is listed with 9 atoms in its primitive cell. On its own mesh of k-points, that structure's gap is zero in r²SCAN (a full calculation may find another magnetic order)."]}, "run_times": {"relaxation_and_ground_state": ["The learned potential PET-MAD, first guess at the structure, which DFT may not use (9 atoms): 13 s on 4 vCPUs (AMD EPYC).", "r²SCAN single point, 17 runs: from 4 s (9 atoms, 6×6×6 k-mesh, light settings) to 78 s (9 atoms, 864 k-points, spin-polarised) on 4 vCPUs, summing to 7.0 min.", "r²SCAN relaxation (9 atoms, 7×7×7 k-mesh, spin-polarised, 5 steps): 15 s on 4 vCPUs (Intel Xeon Platinum 8488C).", "r²SCAN relaxation (18 atoms, 150 k-points, spin-polarised, 8 steps): 5 s on one H100 GPU.", "r²SCAN relaxation, 2 runs (spin-polarised): 21 s (18 atoms, 150 k-points, 7 steps) and 38 s (9 atoms, 864 k-points, 5 steps) on 16 vCPUs (AMD EPYC).", "r²SCAN single point with band energies (18 atoms, 432 k-points, bands at 97 k-points, spin-polarised): 4 s on one H100 GPU.", "r²SCAN single point with density of states (18 atoms, 64 k-points, 512-point k-mesh for the density of states, spin-polarised): 19 s on 16 vCPUs (AMD EPYC).", "r²SCAN+SOC single point with density of states (18 atoms, 64 k-points, 512-point k-mesh for the density of states): 12 min on 4 vCPUs (AMD EPYC).", "Together these used 1.7 vCPU-hours and 9 s of an H100."]}}